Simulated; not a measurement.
{"formula": "Ti8C3ON4", "space_group": "R-3m", "property": "Bader charges", "method": {"name": "r²SCAN, with Bader's analysis of the density", "program": "our DFT code", "known_error": "In our tests on over 100 crystals, our DFT code's and VASP's mean charges of an element differed by 0.01 e in the median, and by about 0.3 e at most, in perchlorates, where our DFT code's match a calculation with all the electrons."}, "notes": ["A Bader charge is not an oxidation state: in a salt it's usually smaller, and in an alloy it also counts how the atoms share the space.", "Our own script averages the atoms' charges, and gives any maximum of the density on a bond between two like atoms of a non-metal or metalloid to those atoms.", "Electrons between the atoms, as in an electride, count as an atom's unless the density has a maximum there."], "values": {"mean_charges_e": {"Ti": 1.81, "C": -1.95, "O": -1.44, "N": -1.81}, "mean_basin_volumes_Å3": {"Ti": 7.8, "C": 12.3, "O": 10.8, "N": 11.5}}, "structure": {"cell": {"a": 6.047, "c": 14.774}, "sites": [["Ti", "6c", 0, 0, 0.2498], ["Ti", "18h", 0.1608, 0.8392, 0.0823], ["C", "9d", 0.5, 0, 0.5], ["O", "3b", 0, 0, 0.5], ["N", "3a", 0, 0, 0], ["N", "9e", 0.5, 0, 0]], "relaxed_in": "r²SCAN", "starting_structure": "a calculated one from the Alexandria database"}, "ground_state": {"method": "r²SCAN", "program": "our DFT code", "energy_above_hull_meV_per_atom": 15, "magnetic_order": "none"}, "run_times": {"this_property": ["Our DFT code, r²SCAN single point with Bader charges (16 atoms, 11×11×11 k-mesh): 17 s on 16 vCPUs (AMD EPYC)."]}}